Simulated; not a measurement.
{"material": "amorphous SiO₂/largely crystalline HfO₂ with an oxide layer of 75% Li and 25% W", "family": "dipole layers between amorphous silica and largely crystalline hafnia", "design": {"dopant": "Li", "codopant": "W", "share": 25}, "added_cations_1e14_per_cm2": {"Li": 5.44, "W": 1.81}, "method": "Learned potentials made this structure. NEP89 quenched the two films, and PET-MAD relaxed them, and then, with every mass set to 25 u, melted the middle of the stack at 5000 K, held it at 3200 K for 4.5 ps, cooled it to 1400 K in 9 ps and then to 100 K, and relaxed it. r²SCAN at 500 eV (PAW, Γ point, dipole correction) then relaxed it for up to 12 steps, towards 0.12 eV/Å. Atoms tagged 0 stayed where the potentials put them, and those tagged 2 moved as one body. The undoped stacks' and crystalline oxides' values were calculated beforehand in the DFT code, with the same PAW files. A threshold shift is the vacuum step of a blank, which is the same stack with a layer of HfO₂, less this stack's.", "check_against_measurements": "This method missed its check: for six elements, differences between mean shifts were 0.32 V off, where 0.25 was allowed and predicting no change gives 0.44. That supports a large change's direction, and not its size. The other quantities are unchecked. No measured shift was compared for Li. No measured shift was compared for W.", "limits": "There is no silicon channel, gate metal or fixed charge, and the layer was put at the interface by hand. The potentials have no explicit long-range electrostatics. PET-MAD's energies favour large dipoles more than r²SCAN's do, so it probably exaggerates differences between layers. The slab's free faces can set its gap. The melt's height is fixed by an assumed volume for each oxide, which the added thickness mostly repeats.", "note": "This is one small glass. Its step scatters from glass to glass by 0.6 to 1.2 V, depending on the layer, so only the mean of many is a prediction. A state's shares are as the DFT code divides it among the atoms, and another division would give other shares.", "zero_of_the_shifts": "The blank only adds HfO₂ to HfO₂, which should shift nothing, yet its vacuum step lies 0.26 ± 0.05 V from that of the stack with no layer, for an unknown cause. So the zero of these shifts is unsure by about that much, and those from the blank were mostly more negative than the measured ones.", "threshold_shift_of_all_cells_V": {"mean": -0.741, "standard_error": 0.079, "cells": 127, "mean_from_the_stack_with_no_layer": -0.474}, "r2SCAN": {"vacuum_step_hafnia_less_silica_eV": -2.407, "slab_gap_eV": 2.805, "highest_filled_state_shares": {"O": 0.93, "Si": 0.04, "Hf": 0.0, "Li": 0.02, "W": 0.0}, "lowest_empty_state_shares": {"O": 0.39, "Si": 0.0, "Hf": 0.08, "Li": 0.01, "W": 0.53}, "threshold_shift_V": 0.789, "largest_force_left_eV_per_angstrom": 0.097, "dopants": {"Li": {"effective_coordination_number": 3.01, "oxygen_bond_angstrom": 1.949, "share_of_its_oxygens_on_Si": 0.53, "share_of_its_oxygens_on_Hf": 0.59}, "W": {"effective_coordination_number": 4.67, "oxygen_bond_angstrom": 1.86, "share_of_its_oxygens_on_Si": 0.36, "share_of_its_oxygens_on_Hf": 0.45}}, "Si_O_Si_bridges": 42, "oxygens_on_one_Si": 12, "O_O_bonds": 0}, "structure_from_the_learned_potentials": {"cell_angstrom": [10.5, 10.5, 28.0], "elements": "O O O O Si O Si O O O O O Si O O Si Si Si O Si Si O O O Si O Si O O Si O O O Si O O O O O Si Si O O Si O O O O O Si Si O O O O O O Si Si O Si O O O Si Si O O Si O O Si O O Hf Hf O O O O O O O O O Hf Hf O Hf O Hf Hf Hf Hf O O Hf O Hf O O O O O O O O Hf Hf O Hf Hf Hf O O O Hf O O O O O O Hf O Hf O O O O O O Hf Hf O O O Hf O O O O Hf Hf O O O Li O Li Li O O W Li O Li W O Li O", "tags": "10110000110111101011100100001110110111110001000101110100000011100101001011211212112221121211122221221211121222221122222121121111121221211112221211111111111111111", "positions_angstrom": [[4.095, 8.946, 9.268], [8.443, 6.073, 7.77], [5.117, 6.845, 10.476], [4.765, 3.437, 17.197], [9.724, 2.888, 8.251], [2.887, 0.908, 7.955], [4.263, 3.494, 6.923], [10.034, 6.24, 5.76], [0.75, 8.884, 10.15], [3.162, 6.362, 13.415], [4.219, 4.968, 6.256], [10.235, 6.579, 9.973], [3.541, 1.794, 9.168], [2.538, 4.524, 11.689], [5.527, 6.562, 14.356], [7.697, 0.242, 5.781], [1.916, 5.628, 12.715], [8.454, 5.959, 6.136], [8.66, 0.736, 12.103], [7.711, 5.772, 11.864], [3.135, 2.998, 11.771], [3.634, 6.554, 8.118], [2.22, 6.694, 5.954], [9.0, 5.262, 12.678], [1.938, 1.7, 6.869], [7.77, 4.581, 5.546], [6.352, 8.117, 6.04], [4.83, 7.526, 5.896], [7.931, 5.635, 10.269], [5.042, 9.957, 10.16], [7.304, 2.695, 10.95], [3.028, 2.708, 6.167], [8.913, 8.834, 8.935], [9.147, 5.69, 9.191], [8.655, 2.882, 7.064], [9.327, 1.926, 9.552], [5.513, 7.928, 16.829], [6.795, 2.377, 13.49], [2.638, 2.134, 10.5], [8.79, 2.008, 11.104], [7.491, 9.409, 8.424], [9.236, 10.458, 5.337], [0.541, 7.594, 7.854], [1.002, 7.321, 10.627], [6.641, 9.567, 5.308], [3.904, 3.24, 8.516], [10.012, 4.357, 8.886], [6.636, 9.671, 9.768], [6.643, 8.289, 7.623], [3.939, 7.329, 9.531], [6.324, 3.148, 12.155], [4.949, 9.696, 11.708], [7.672, 0.173, 7.415], [7.434, 7.266, 12.46], [0.144, 10.117, 7.622], [0.609, 8.67, 5.453], [5.844, 3.1, 6.752], [0.024, 8.908, 8.702], [0.727, 7.261, 6.254], [7.322, 1.73, 5.228], [3.339, 2.793, 14.672], [0.929, 6.78, 12.171], [2.512, 6.988, 10.269], [1.306, 0.767, 5.697], [0.179, 10.134, 5.992], [4.069, 5.956, 14.736], [0.671, 2.4, 7.67], [6.459, 4.798, 12.28], [3.73, 6.478, 6.52], [7.495, 7.1, 5.494], [4.824, 0.977, 9.645], [7.357, 3.101, 6.135], [7.932, 6.486, 18.358], [10.188, 1.909, 19.122], [7.424, 7.147, 22.343], [1.028, 3.698, 18.669], [8.206, 7.179, 15.874], [8.572, 1.897, 22.771], [4.752, 3.022, 11.786], [8.898, 3.648, 20.958], [7.691, 9.298, 18.009], [0.068, 8.932, 18.938], [3.322, 5.394, 22.769], [0.924, 3.644, 20.766], [0.885, 8.896, 22.724], [0.969, 0.289, 18.59], [8.852, 2.141, 17.33], [8.573, 8.895, 22.772], [6.11, 3.511, 18.608], [6.173, 3.649, 20.759], [3.72, 1.649, 17.186], [7.048, 7.836, 14.383], [1.13, 6.976, 18.646], [7.424, 3.647, 22.345], [3.328, 8.901, 22.768], [6.132, 8.898, 22.713], [4.764, 8.899, 21.238], [9.845, 2.217, 14.394], [10.016, 8.898, 21.249], [3.327, 1.898, 22.767], [8.993, 4.624, 15.083], [3.643, 3.647, 20.95], [4.45, 1.715, 15.142], [6.522, 9.714, 14.085], [9.766, 3.045, 11.957], [3.648, 7.148, 20.958], [5.252, 5.434, 19.005], [4.763, 1.899, 21.238], [7.427, 0.146, 22.345], [0.883, 1.899, 22.726], [10.015, 1.898, 21.25], [2.177, 3.646, 22.348], [6.276, 0.066, 18.655], [3.525, 6.502, 16.121], [8.896, 7.15, 20.953], [6.127, 5.398, 22.715], [2.177, 7.147, 22.349], [6.174, 7.146, 20.757], [0.926, 7.15, 20.764], [7.435, 1.767, 18.697], [3.647, 0.15, 20.951], [2.215, 5.256, 18.464], [5.151, 8.907, 19.213], [2.182, 0.147, 22.35], [4.931, 1.758, 19.084], [6.196, 7.194, 18.631], [10.465, 7.113, 17.008], [8.942, 9.525, 14.98], [2.206, 2.055, 18.556], [0.879, 5.402, 22.717], [7.686, 1.478, 15.884], [8.57, 5.4, 22.768], [4.761, 5.397, 21.24], [7.993, 0.618, 14.052], [6.131, 1.9, 22.712], [2.754, 7.984, 18.038], [10.216, 5.397, 19.091], [9.041, 5.513, 17.037], [7.682, 3.958, 17.437], [8.9, 0.147, 20.959], [0.926, 0.146, 20.769], [6.175, 0.146, 20.758], [9.234, 8.839, 16.829], [10.011, 5.4, 21.244], [4.004, 4.297, 14.606], [2.524, 10.352, 17.33], [2.257, 2.556, 15.868], [6.146, 2.589, 15.29], [4.966, 10.438, 17.093], [4.741, 10.128, 13.472], [0.755, 1.418, 15.458], [10.252, 3.672, 17.12], [3.47, 9.034, 15.132], [3.859, 8.774, 16.787], [4.794, 5.906, 11.981], [1.015, 4.686, 13.766], [6.248, 8.195, 11.252], [9.854, 3.899, 13.676], [10.15, 0.382, 17.026], [3.798, 5.2, 17.497], [2.682, 2.398, 13.217]]}, "structure_after_r2SCAN": {"cell_angstrom": [10.5, 10.5, 28.0], "elements": "O O O O Si O Si O O O O O Si O O Si Si Si O Si Si O O O Si O Si O O Si O O O Si O O O O O Si Si O O Si O O O O O Si Si O O O O O O Si Si O Si O O O Si Si O O Si O O Si O O Hf Hf O O O O O O O O O Hf Hf O Hf O Hf Hf Hf Hf O O Hf O Hf O O O O O O O O Hf Hf O Hf Hf Hf O O O Hf O O O O O O Hf O Hf O O O O O O Hf Hf O O O Hf O O O O Hf Hf O O O Li O Li Li O O W Li O Li W O Li O", "tags": "10110000110111101011100100001110110111110001000101110100000011100101001011211212112221121211122221221211121222221122222121121111121221211112221211111111111111111", "positions_angstrom": [[4.105, 8.945, 9.23], [8.443, 6.073, 7.77], [5.108, 6.818, 10.448], [5.093, 3.24, 16.855], [9.724, 2.888, 8.251], [2.887, 0.908, 7.955], [4.263, 3.494, 6.923], [10.034, 6.24, 5.76], [0.742, 8.898, 10.155], [3.17, 6.321, 13.376], [4.219, 4.968, 6.256], [10.244, 6.575, 9.979], [3.546, 1.789, 9.151], [2.53, 4.541, 11.62], [5.642, 6.427, 14.163], [7.697, 0.242, 5.781], [1.906, 5.624, 12.676], [8.454, 5.959, 6.136], [8.626, 0.611, 11.959], [7.766, 5.746, 11.826], [3.116, 3.012, 11.709], [3.634, 6.554, 8.118], [2.22, 6.694, 5.954], [9.106, 5.19, 12.534], [1.938, 1.7, 6.869], [7.77, 4.581, 5.546], [6.352, 8.117, 6.04], [4.83, 7.526, 5.896], [7.921, 5.638, 10.226], [5.043, 9.951, 10.13], [7.275, 2.611, 10.839], [3.028, 2.708, 6.167], [8.912, 8.83, 8.933], [9.156, 5.696, 9.179], [8.655, 2.882, 7.064], [9.334, 1.868, 9.492], [5.845, 7.844, 16.426], [6.811, 2.282, 13.366], [2.617, 2.123, 10.468], [8.752, 1.911, 11.009], [7.491, 9.409, 8.424], [9.236, 10.458, 5.337], [0.541, 7.594, 7.854], [1.0, 7.34, 10.626], [6.641, 9.567, 5.308], [3.904, 3.24, 8.516], [10.012, 4.357, 8.886], [6.639, 9.682, 9.767], [6.643, 8.289, 7.623], [3.934, 7.336, 9.517], [6.339, 3.1, 12.06], [4.898, 9.675, 11.67], [7.672, 0.173, 7.415], [7.501, 7.222, 12.447], [0.144, 10.117, 7.622], [0.609, 8.67, 5.453], [5.844, 3.1, 6.752], [0.024, 8.908, 8.702], [0.727, 7.261, 6.254], [7.322, 1.73, 5.228], [3.41, 2.757, 14.562], [0.938, 6.81, 12.179], [2.509, 7.014, 10.27], [1.306, 0.767, 5.697], [0.179, 10.134, 5.992], [4.195, 5.895, 14.574], [0.671, 2.4, 7.67], [6.541, 4.727, 12.219], [3.73, 6.478, 6.52], [7.495, 7.1, 5.494], [4.826, 0.983, 9.645], [7.357, 3.101, 6.135], [8.219, 6.298, 18.162], [10.447, 1.761, 18.754], [7.714, 6.98, 21.994], [1.322, 3.514, 18.274], [8.421, 7.013, 15.705], [8.862, 1.731, 22.422], [4.738, 3.084, 11.735], [9.188, 3.482, 20.609], [7.945, 9.056, 17.775], [0.3, 8.764, 18.616], [3.612, 5.227, 22.419], [1.214, 3.478, 20.416], [1.175, 8.73, 22.374], [1.2, 0.118, 18.249], [9.105, 1.996, 16.972], [8.864, 8.729, 22.422], [6.405, 3.338, 18.294], [6.463, 3.483, 20.409], [3.954, 1.473, 16.971], [7.106, 7.788, 14.377], [1.42, 6.798, 18.308], [7.715, 3.481, 21.995], [3.618, 8.734, 22.418], [6.422, 8.732, 22.363], [5.054, 8.733, 20.888], [9.928, 2.128, 14.342], [10.306, 8.731, 20.9], [3.617, 1.731, 22.418], [8.909, 4.476, 14.892], [3.934, 3.481, 20.601], [4.475, 1.583, 14.885], [6.502, 9.63, 13.94], [9.743, 2.915, 11.891], [3.938, 6.981, 20.609], [5.536, 5.28, 18.648], [5.054, 1.733, 20.888], [7.717, -0.021, 21.995], [1.173, 1.732, 22.376], [10.305, 1.732, 20.901], [2.467, 3.479, 21.998], [6.576, -0.082, 18.3], [3.761, 6.478, 16.007], [9.187, 6.984, 20.603], [6.417, 5.232, 22.366], [2.467, 6.981, 21.999], [6.464, 6.979, 20.407], [1.216, 6.984, 20.415], [7.735, 1.593, 18.417], [3.937, -0.017, 20.602], [2.5, 5.087, 18.122], [5.42, 8.743, 18.854], [2.472, -0.02, 22.0], [5.208, 1.59, 18.759], [6.494, 7.051, 18.279], [10.756, 6.948, 16.685], [8.915, 9.343, 14.771], [2.481, 1.842, 18.374], [1.17, 5.235, 22.367], [7.712, 1.302, 15.739], [8.86, 5.233, 22.418], [5.051, 5.23, 20.89], [7.961, 0.476, 13.888], [6.421, 1.734, 22.362], [3.008, 7.93, 17.854], [10.516, 5.212, 18.758], [9.29, 5.367, 16.788], [7.99, 3.8, 17.231], [9.19, -0.019, 20.609], [1.216, -0.02, 20.419], [6.465, -0.02, 20.409], [9.478, 8.653, 16.561], [10.301, 5.234, 20.894], [4.096, 4.242, 14.506], [2.738, 10.222, 16.98], [2.41, 2.544, 15.833], [6.19, 2.523, 15.15], [5.199, 10.28, 16.796], [4.711, 10.103, 13.422], [0.973, 1.342, 15.139], [10.504, 3.544, 16.767], [3.627, 8.885, 14.892], [4.099, 8.61, 16.517], [4.789, 5.591, 11.711], [1.019, 4.658, 13.718], [6.177, 8.152, 11.329], [9.887, 3.802, 13.553], [10.372, 0.201, 16.687], [4.119, 5.013, 17.238], [2.642, 2.416, 13.154]]}, "run_times": ["melt and quench of 2 cells with the learned potential PET-MAD, 64 runs (161 atoms): 2,930 to 5,419 s each on 4 vCPUs (AMD EPYC, Intel Xeon).", "r²SCAN relaxation, 127 runs (161 atoms): 95 to 744 s each on 16 vCPUs (AMD EPYC, Intel Xeon).", "HSE06 single point, 4 runs (161 atoms): 447 to 603 s each on 16 vCPUs (AMD EPYC, Intel Xeon)."]}